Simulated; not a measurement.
{"formula": "Tc2N", "space_group": "P6_3/mmc", "property": "relaxed structure and formation energy", "method": {"name": "r²SCAN", "program": "dft", "known_error": "On compounds other than oxides and halides in our tests, it missed measured formation enthalpies by 0.06 eV per atom and volumes by 1.6% on average. Its competing phases and elements may have used any of our builds. Put on one zero, their energies agreed within 0.13 meV per atom in nine of ten, but about one magnetic run in fifty ended in another state."}, "notes": ["A learned potential took the relaxation's first steps, and DFT finished it. No distortion of lower symmetry was looked for, except any that an order of spins or orbitals brings, so the crystal may be unstable against one.", "The hull is built from a list of measured and predicted phases of these elements, in the same method. Most of those were relaxed by a learned potential and then loosely by DFT, which in a few left the potential's cell as it was.", "In our tests the cohesive energies of 22 transition metals missed by 0.4 eV per atom on average, and a compound carries its elements' errors in proportion.", "The density takes Tc's mass number as 98.", "The states at the Fermi level are averaged over about 0.1 eV.", "The formation energy is relative to hcp Tc and N₂ molecules.", "The relaxed crystal is itself among the listed phases, one from the Materials Project.", "Technetium has no stable isotope, so this crystal is radioactive."], "structure": {"cell": {"a": 2.82, "c": 9.696}, "sites": [["Tc", "4f", "1/3", "2/3", 0.6075], ["N", "2c", "1/3", "2/3", 0.25]], "relaxed_in": "r²SCAN", "before_relaxation": {"source": "a calculated one from the Materials Project", "space_group": "P6_3/mmc", "cell": {"a": 2.825, "c": 9.681}, "sites": [["Tc", "4f", "1/3", "2/3", 0.6075], ["N", "2c", "1/3", "2/3", 0.25]]}}, "values": {"formation_energy_eV_per_atom": -0.209, "energy_above_hull_meV_per_atom": 0, "cohesive_energy_eV_per_atom": 5.98, "band_gap_eV": 0.0, "states_at_fermi_level_per_eV_per_atom": 0.46, "unenhanced_sommerfeld_coefficient_mJ_per_K2_per_mol_of_atoms": 1.09, "density_g_per_cm3": 10.44, "volume_Å3_per_atom": 11.13, "magnetic_order": "none", "dimensions_of_bonding": 3, "is_polar": false, "nearest_neighbours_Å": {"Tc–N": 2.14}, "neighbours": {"Tc": "3 N at 2.14 Å and 10 Tc (3 at 2.65, 1 at 2.76 and 6 at 2.82 Å)", "N": "6 Tc at 2.14 Å [NTc₆ trigonal prism]"}, "lowest_mixture_of_other_formulas": [{"formula": "Tc3N", "space_group": "P-6m2", "share_of_atoms": 0.889, "formation_energy_eV_per_atom": -0.202, "structure_is_from": "the Materials Project"}, {"formula": "N2", "space_group": "Pa-3", "share_of_atoms": 0.111, "formation_energy_eV_per_atom": -0.016, "structure_is_from": "the Materials Project"}], "energy_above_that_mixture_meV_per_atom": -27}, "notes_on_the_results": {"notes": ["Through its 3 N, Tc shares a face with 1 Tc, and corners with 12 Tc (Tc–N–Tc 83 to 135°).", "Learned potentials relaxed some other structures of this formula and put them higher, and DFT didn't calculate them. The nearest is in space group Pbcn, and is estimated to lie about 220 meV per atom higher.", "No lower state came from starting with parallel spins."]}, "run_times": {"relaxation_and_ground_state": ["r²SCAN single point, 5 runs (6 atoms): from 4 s (588 k-points, spin-polarised, light settings) to 6 s (1,620 k-points) on 4 vCPUs, summing to 25 s.", "r²SCAN relaxation, 2 runs (6 atoms): 7 s (676 k-points, 6 steps) and 7 s (1,620 k-points, 5 steps) on 4 vCPUs.", "r²SCAN single point with band energies (6 atoms, 784 k-points, bands at 248 k-points): 9 s on 4 vCPUs (AMD EPYC 9R45).", "Together these used 3.2 vCPU-minutes."]}}